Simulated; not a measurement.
{"formula": "Mg3Pd3Zn2", "space_group": "Immm", "property": "orbital make-up of the electronic states", "method": {"name": "r²SCAN, with Löwdin's projections of the states", "program": "our DFT code", "known_error": "In our tests on 61 crystals, our DFT code and VASP agreed within 0.05 eV on a centre and 1 point on a share nine times in ten, but another choice of orbitals often changes a share by 10 to 60% of itself, and typically moves a centre by 0.1 eV, or by 0.3 for an early metal's d and 0.7 for a metal's p."}, "notes": ["Our DFT code projects the states on free atoms' orbitals, made orthogonal by Löwdin's method, and our own script averages over energy, so counts and shares are approximate.", "A shell's centre is the mean energy of the middle 80% of its filled states, over all its element's atoms, and its marks are the means around their 10% and 90% points. Its count includes its share of the bonds, so a formally empty shell has one too.", "In our tests against measurement (in arXiv:1505.05245 and arXiv:2007.11150), r²SCAN put the d states of Zn and Cd 1.6 to 3.2 eV too high.", "Energies are from the Fermi level, and states are counted down to −12 eV, or −17 for Zn 3d. A shell may have gaps between its marks, so its centre is a mean and needn't be a level. Weight in a distant band can pull a mark far out, and the centre too.", "Densities of states are of both spins, and are converged to about 5%, except beside narrow peaks and in dips. Those at the Fermi level are averaged over about 0.1 eV, so beside a steep edge they take in its tail."], "caution": "Some of these results are doubtful; see the notes after them.", "structure": {"cell": {"a": 3.521, "b": 4.123, "c": 16.914}, "sites": [["Mg", "2a", 0, 0, 0], ["Mg", "4j", 0.5, 0, 0.3754], ["Pd", "2c", 0.5, 0.5, 0], ["Pd", "4j", 0.5, 0, 0.133], ["Zn", "4i", 0, 0, 0.2487]], "relaxed_in": "r²SCAN", "starting_structure": "a calculated one from the Alexandria database"}, "values": {"filled_shells": {"Pd 4d": {"electrons_per_atom": 9.6, "centre_eV": -3.32, "lower_mark_eV": -4.5, "upper_mark_eV": -2.2}, "Zn 3d": {"electrons_per_atom": 10.0, "centre_eV": -7.64, "lower_mark_eV": -8.0, "upper_mark_eV": -7.2}}, "states_at_the_fermi_level_per_eV_per_atom": 0.24, "mean_states_per_eV_per_atom_in_ranges_from_the_fermi_level": {"−1.5 to 0 eV": 0.29, "−0.3 to 0 eV": 0.24, "0 to 0.3 eV": 0.24, "0 to 1.5 eV": 0.28}, "shares_at_the_fermi_level_percent": {"Pd 4d": 16, "the rest": 84}, "states_at_the_fermi_level_per_eV_per_atom_of_its_element": {"Pd 4d": 0.099, "Zn 3d": 0.004}}, "ground_state": {"method": "r²SCAN", "program": "our DFT code", "energy_above_hull_meV_per_atom": 22, "magnetic_order": "none"}, "notes_on_the_results": {"notes": ["Within 1.5 eV of the Fermi level the density of states, per eV and atom and averaged over about 0.1 eV, is highest (0.35) at −1.40 eV. Within 1.5 eV of the Fermi level it is lowest (0.24) at +0.15 eV.", "The rest of the states lies in shells that aren't named, such as most elements' outer s, or in no orbital, as between the atoms. At the Fermi level it is so large that the named shells are a poor description. Most metals' empty p shells aren't projected on, so their neighbours' counts and shares take in part of that weight."]}, "run_times": {"this_property": ["Our DFT code, r²SCAN single point with density of states (8 atoms, 10×10×10 k-mesh, 19×19×19 k-mesh for the density of states): 42 s on 16 vCPUs (AMD EPYC)."]}}